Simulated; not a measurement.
{"material": "amorphous C₈₇Si₁₃ at 2.478 g/cm³", "family": "covalent amorphous films", "design": {"base": "C", "second": "Si", "second_percent": 13, "third": null, "third_percent": 0, "fourth": null, "fourth_percent": 0, "packing": 80}, "nominal_atomic_percent": {"C": 87.0, "Si": 13.0}, "method": "Learned potentials (NEPs) cooled 6 melts of about 100 atoms (starting temperature 4200 to 5100 K) at 160 to 590 K/ps, at the design's density. Of several coolings of each, the amorphous one of lowest energy was annealed by the learned potential PET-MAD. The amorphous ones were 4 from NEP89. r²SCAN+rVV10 then relaxed each glass's atoms at 0 K. Springs hindered gas molecules from forming while it was hot, and where there is Si they also hinder any O from bonding to C or H. The density is an input. So fast a quench leaves far more dangling bonds than a real film has, and the composition may really crystallise or unmix. VASP then calculated the cells in r²SCAN+rVV10 at one k-point, without spin. A cell counts as relaxed if no force is over 0.15 eV/Å. A learned potential proposes how the ions follow a strain or a field, and directions in which it slides are pinned. That can leave one cell's modulus a fifth too high. The moduli are Voigt's averages, an upper bound. Neighbours are counted within 0.4 Å of the sum of their covalent radii but not across four-membered rings, and their means are over the atoms other than hydrogen. The mean bond length averages each kind of bond's median, and leaves out bonds to hydrogen. The formation energy is from the elements' crystals and molecules, whose runs had their own cutoff and k-meshes, with no correction. The electrons' responses are plain r²SCAN's. The spectrum is of independent electrons on a finer mesh, with the empty bands raised by HSE06's shift. The index is at 633 nm, from ε∞ in a finite field, with that spectrum's dispersion. A defect's absorption can pull a cell's index below √ε∞.", "check_against_measurements": {"summary": "Against measurements on deposited films, at their measured densities, this method's mean error, and its root-mean-square error in a change, were: Young's modulus 15% high and 31% (9 cases, and 4 with no value); index 31% high and 76% (10 cases, and 7 with no value); dielectric constant κ 4% low and 23% (13 cases, and 1 with no value). Over amorphous materials of all sorts, they were 1% high and 2% for 50 bond lengths, and 1% high and 13% for 53 coordination numbers. The index did no better than predicting no change. No formation energy or thermal conductivity was compared.", "properties": {"Young's modulus": {"bar": "missed, with an error in a change of 31%, against a bar of 22% and 143% for predicting no change", "least_change_taken_as_resolved": "37%"}, "dielectric constant κ": {"bar": "missed, with an error in a change of 23%, against a bar of 15% and 40% for predicting no change", "least_change_taken_as_resolved": "27%"}, "mean bond length": {"bar": "missed, with an error in a change of 2.7% among films, against a bar of 2% and 22% for predicting no change", "least_change_taken_as_resolved": "4%"}, "mean coordination number": {"bar": "missed, with an error in a change of 13% (15% among films), against a bar of 10% and 69% for predicting no change", "least_change_taken_as_resolved": "17%"}}, "failed": {"refractive index": "an error in a change of 76%, against a bar of 3.5% and 18% for predicting no change"}}, "density_g_per_cm3": {"mean": 2.478, "standard_error": 0.0, "cells": 4}, "youngs_modulus_gpa": {"mean": 269.111, "standard_error": 19.801, "cells": 4}, "mean_coordination": {"mean": 3.33, "standard_error": 0.051, "cells": 4}, "mean_bond_length_angstrom": {"mean": 1.594, "standard_error": 0.007, "cells": 4}, "formation_energy_ev_per_atom": {"mean": 0.554, "standard_error": 0.023, "cells": 4}, "pressure_gpa": {"mean": -1.013, "standard_error": 1.404, "cells": 4}, "reuss_lower_bound_on_youngs_modulus_gpa": 221.798, "neighbours": {"C": {"C": {"number": 2.764, "median_distance_angstrom": 1.45}, "Si": {"number": 0.463, "median_distance_angstrom": 1.906}}, "Si": {"C": {"number": 3.096, "median_distance_angstrom": 1.906}, "Si": {"number": 0.923, "median_distance_angstrom": 2.373}}}, "notes_on_the_results": {"remarks": ["2 of the 6 melts ended with crystallites or stacked layers, and are left out.", "Cell 1 gave no response to a field. Its ε∞ was very uneven or far too large, as a level in the gap can make it, and is left out.", "Cell 2 gave no response to a field. The electrons didn't reach self-consistency.", "Cell 4 gave no response to a field. Its gap in r²SCAN is under 0.25 eV, which is too narrow for a finite field.", "HSE06's highest filled and lowest empty levels at Γ, which may be a defect's, lie 0.19, 0.28, 0.61 eV apart in the cells. It puts the six levels on each side of the gap 0.48 eV further apart, on average, than r²SCAN does."]}, "run_times": ["melt and quenches on learned NEPs in LAMMPS, and an anneal on PET-MAD-S 1.6, 6 runs (100 atoms): 3,496 to 5,379 s each on 4 vCPUs (AMD EPYC, Intel Xeon).", "r²SCAN+rVV10 relaxation in VASP, 4 runs (100 atoms): 288 to 594 s each on 16 vCPUs (AMD EPYC, Intel Xeon).", "r²SCAN response to a field in VASP (100 atoms): 2,285 s on 16 vCPUs (AMD EPYC).", "r²SCAN+rVV10 force constants in VASP (100 atoms): 650 s on 16 vCPUs (AMD EPYC).", "r²SCAN+rVV10 elastic constants in VASP, 4 runs (100 atoms): 870 to 1,468 s each on 16 vCPUs (AMD EPYC).", "HSE06 levels in VASP, 3 runs (100 atoms): 72 to 347 s each on 16 vCPUs (AMD EPYC).", "r²SCAN optical spectrum in VASP, 3 runs (100 atoms): 341 to 498 s each on 16 vCPUs (AMD EPYC).", "r²SCAN response to a field in VASP, with no result, 2 runs: 39 to 3,979 s each on 16 vCPUs (AMD EPYC)."]}